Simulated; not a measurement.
{"formula": "BaAu2InSe4", "space_group": "I222", "property": "relaxed structure and formation energy", "method": {"name": "r²SCAN+rVV10", "program": "dft"}, "notes": ["A learned potential took the relaxation's first steps, and DFT finished it. No distortion of lower symmetry was looked for, except any that an order of spins or orbitals brings, so the crystal may be unstable against one.", "The values with spin–orbit coupling rest on a further run, with no atom moved. All the others leave it out.", "The hull is built from a list of measured and predicted phases of these elements, in the same method. Most of those were relaxed by a learned potential and then loosely by DFT, which in a few left the potential's cell as it was.", "In our tests the cohesive energies of 22 transition metals missed by 0.4 eV per atom on average, and a compound carries its elements' errors in proportion.", "The states at the Fermi level are averaged over about 0.1 eV.", "The formation energy is relative to bcc Ba, fcc Au, fcc In and trigonal Se.", "Our list of phases has no other structure of this formula, so none was compared."], "values": {"formation_energy_eV_per_atom": -0.832, "energy_above_hull_meV_per_atom": 55, "cohesive_energy_eV_per_atom": 3.75, "band_gap_eV": 0.0, "states_at_fermi_level_per_eV_per_atom": 0.3, "unenhanced_sommerfeld_coefficient_mJ_per_K2_per_mol_of_atoms": 0.71, "density_g_per_cm3": 7.45, "volume_Å3_per_atom": 26.82, "magnetic_order": "none", "formation_energy_with_spin_orbit_eV_per_atom": -0.825, "band_gap_with_spin_orbit_eV": 0.0, "states_at_fermi_level_with_spin_orbit_per_eV_per_atom": 0.31, "dimensions_of_bonding": 3, "is_polar": false, "nearest_neighbours_Å": {"Au–Se": 2.5, "In–Se": 2.59, "Ba–Se": 3.32}, "neighbours": {"Ba": "8 Se (4 at 3.32 and 4 at 3.40 Å) [BaSe₈ triangular dodecahedron]", "Au": "4 Se (2 at 2.50 and 2 at 2.92 Å, the nearest two 177° apart) and 1 Au at 2.86 Å [AuSe₄, with angles of 88, 91, 130 and 177°]", "In": "4 Se at 2.59 Å [InSe₄ tetrahedron]", "Se": "2 Au at 2.50 and 2.92 Å, 1 In at 2.59 Å and 2 Ba at 3.32 and 3.40 Å"}, "shortest_distances_of_other_pairs_Å": {"Au–In": 3.82, "Ba–Au": 3.93}, "lowest_mixture_of_other_formulas": [{"formula": "Ba2In2Se5", "space_group": "Pbca", "share_of_atoms": 0.562, "formation_energy_eV_per_atom": -1.519, "structure_is_from": "the Materials Project"}, {"formula": "AuSe", "space_group": "C2/m", "share_of_atoms": 0.375, "formation_energy_eV_per_atom": -0.088, "structure_is_from": "the Materials Project"}, {"formula": "Au", "share_of_atoms": 0.062}], "energy_above_that_mixture_meV_per_atom": 55}, "structure": {"cell": {"a": 7.076, "b": 7.311, "c": 8.294}, "sites": [["Ba", "2a", 0, 0, 0], ["Au", "4j", 0, 0.5, 0.1724], ["In", "2c", 0, 0, 0.5], ["Se", "8k", 0.2149, 0.2028, 0.3202]], "relaxed_in": "r²SCAN+rVV10", "before_relaxation": {"source": "a calculated one from the Alexandria database", "space_group": "I222", "cell": {"a": 7.155, "b": 7.424, "c": 8.524}, "sites": [["Ba", "2a", 0, 0, 0], ["Au", "4j", 0, 0.5, 0.1733], ["In", "2c", 0, 0, 0.5], ["Se", "8k", 0.2146, 0.2011, 0.3208]]}}, "notes_on_the_results": {"notes": ["Through its 8 Se, Ba shares edges with 8 Au and 2 In, and corners with 8 Ba and 4 In. Through its 4 Se, Au shares edges with 4 Ba, and corners with 4 Au (Au–Se–Au 150°) and 4 In. Through its 4 Se, In shares edges with 2 Ba, and corners with 4 Ba and 8 Au.", "No lower state came from starting with parallel spins."], "on_the_method": {"known_error": "On compounds with a large volume per atom in our tests, it missed measured formation enthalpies by 0.06 eV per atom and volumes by 1.7% on average. Its competing phases and elements may have used any of our builds. Put on one zero, their energies agreed within 0.13 meV per atom in nine of ten, but about one magnetic run in fifty ended in another state."}}, "run_times": {"relaxation_and_ground_state": ["The learned potential PET-MAD, first guess at the structure, which DFT may not use (8 atoms): 9 s on 4 vCPUs (AMD EPYC).", "r²SCAN+rVV10 single point, 4 runs (8 atoms): from 19 s (192 k-points, light settings) to 31 s (192 k-points, spin-polarised, light settings) on 4 vCPUs (AMD EPYC), summing to 96 s.", "r²SCAN+rVV10 single point (8 atoms, 432 k-points): 13 s on 16 vCPUs (AMD EPYC).", "r²SCAN+rVV10 relaxation (8 atoms, 192 k-points, 6 steps): 17 s on 16 vCPUs (AMD EPYC).", "r²SCAN+rVV10 single point with band energies (8 atoms, 6×6×6 k-mesh, bands at 176 k-points): 19 s on 16 vCPUs (AMD EPYC).", "r²SCAN+rVV10 single point with density of states (8 atoms, 96 k-points, 768-point k-mesh for the density of states): 12 s on 16 vCPUs (AMD EPYC).", "r²SCAN+rVV10+SOC single point with density of states (8 atoms, 96 k-points, 768-point k-mesh for the density of states): 42 s on 16 vCPUs (AMD EPYC).", "Together these used 34 vCPU-minutes."]}}